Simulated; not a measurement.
{"formula": "Ni8SbP2", "space_group": "C2/m", "property": "relaxed structure and formation energy", "method": {"name": "r²SCAN", "program": "dft", "known_error": "On compounds other than oxides and halides in our tests, it missed measured formation enthalpies by 0.06 eV per atom and volumes by 1.6% on average. Its competing phases and elements may have used any of our builds. Put on one zero, their energies agreed within 0.13 meV per atom in nine of ten, but about one magnetic run in fifty ended in another state."}, "notes": ["A learned potential took the relaxation's first steps, and DFT finished it. No distortion of lower symmetry was looked for, except any that an order of spins or orbitals brings, so the crystal may be unstable against one.", "The values with spin–orbit coupling rest on a further run, with no atom moved. All the others leave it out.", "The hull is built from a list of measured and predicted phases of these elements, in the same method. Most of those were relaxed by a learned potential and then loosely by DFT, which in a few left the potential's cell as it was.", "In our tests the cohesive energies of 22 transition metals missed by 0.4 eV per atom on average, and a compound carries its elements' errors in proportion.", "The states at the Fermi level are averaged over about 0.1 eV.", "A label such as Ni1 counts that element's sites, in the structure's order.", "Our list of phases has no other structure of this formula, so none was compared."], "structure": {"cell": {"a": 6.695, "b": 9.934, "c": 4.072, "beta": 106.44}, "sites": [["Ni", "4g", 0, 0.2498, 0], ["Ni", "4i", 0.3939, 0, 0.188], ["Ni", "8j", 0.1971, 0.1307, 0.5896], ["Sb", "2a", 0, 0, 0], ["P", "4h", 0, 0.3192, 0.5]], "relaxed_in": "r²SCAN", "before_relaxation": {"source": "a calculated one from the Alexandria database", "space_group": "C2/m", "cell": {"a": 6.753, "b": 10.034, "c": 4.117, "beta": 106.41}, "sites": [["Ni", "4g", 0, 0.2494, 0], ["Ni", "4i", 0.3938, 0, 0.1893], ["Ni", "8j", 0.1977, 0.1304, 0.5903], ["Sb", "2a", 0, 0, 0], ["P", "4h", 0, 0.3186, 0.5]]}}, "values": {"formation_energy_eV_per_atom": -0.332, "energy_above_hull_meV_per_atom": 32, "cohesive_energy_eV_per_atom": 4.56, "band_gap_eV": 0.0, "states_at_fermi_level_per_eV_per_atom": 0.45, "unenhanced_sommerfeld_coefficient_mJ_per_K2_per_mol_of_atoms": 1.07, "density_g_per_cm3": 8.35, "volume_Å3_per_atom": 11.81, "magnetic_order": "none", "formation_energy_with_spin_orbit_eV_per_atom": -0.331, "band_gap_with_spin_orbit_eV": 0.0, "states_at_fermi_level_with_spin_orbit_per_eV_per_atom": 0.45, "dimensions_of_bonding": 3, "is_polar": false, "nearest_neighbours_Å": {"Ni–P": 2.15, "Ni–Sb": 2.48}, "neighbours": {"Ni1": "2 P at 2.15 Å (143° apart), 1 Sb at 2.48 Å and 8 Ni at 2.53 to 2.75 Å", "Ni2": "2 P at 2.20 Å, 8 Ni at 2.36 to 2.75 Å and 1 Sb at 2.53 Å", "Ni3": "2 P at 2.22 and 2.26 Å (108° apart), 8 Ni at 2.53 to 2.75 Å and 2 Sb at 2.72 and 2.73 Å", "Sb": "12 Ni at 2.48 to 2.73 Å [cuboctahedron]", "P": "8 Ni at 2.15 to 2.26 Å [PNi₈ square antiprism]"}, "lowest_mixture_of_other_formulas": [{"formula": "Ni3P", "space_group": "I-4", "share_of_atoms": 0.727, "formation_energy_eV_per_atom": -0.438, "structure_is_from": "the Materials Project"}, {"formula": "NiSb", "space_group": "P6_3/mmc", "share_of_atoms": 0.182, "formation_energy_eV_per_atom": -0.255, "structure_is_from": "the Materials Project"}, {"formula": "Ni", "share_of_atoms": 0.091}], "energy_above_that_mixture_meV_per_atom": 32}, "notes_on_the_results": {"notes": ["The formation energy is relative to ferromagnetic fcc Ni, rhombohedral Sb and black P (measured enthalpies usually start from red P or else from white P, which lies higher).", "The relaxed crystal is itself among the listed phases, one from Alexandria.", "No lower state came from starting with parallel spins."]}, "run_times": {"relaxation_and_ground_state": ["The learned potential PET-OMat, first guess at the structure, which DFT may not use (11 atoms): 12 s on 4 vCPUs (AMD EPYC).", "r²SCAN single point, 2 runs (11 atoms): 16 s (80 k-points, spin-polarised) and 17 s (270 k-points, light settings) on 4 vCPUs (AMD EPYC).", "r²SCAN single point, 3 runs (11 atoms): from 12 s (270 k-points, spin-polarised, light settings) to 17 s (720 k-points) on 16 vCPUs (AMD EPYC), summing to 41 s.", "r²SCAN relaxation (11 atoms, 288 k-points, 6 steps): 13 s on 16 vCPUs (AMD EPYC).", "r²SCAN single point with band energies (11 atoms, 360 k-points, bands at 498 k-points): 20 s on 16 vCPUs (AMD EPYC).", "r²SCAN single point with density of states (11 atoms, 175 k-points, 1,400-point k-mesh for the density of states): 14 s on 16 vCPUs (AMD EPYC).", "r²SCAN+SOC single point with density of states (11 atoms, 175 k-points, 1,400-point k-mesh for the density of states): 53 s on 16 vCPUs (AMD EPYC).", "Together these used 41 vCPU-minutes."]}}